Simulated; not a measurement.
{"formula": "RbLi2CeBr6", "space_group": "R-3", "property": "magnetic ground state among collinear orders", "method": {"name": "r²SCAN+U (U = 1 eV on Ce)", "program": "dft", "known_error": "On oxides and halides of Ce and uranium we have tested it on only two measured magnets, which are too few to give its error."}, "notes": ["The moments are spins alone, and a site's is that within a sphere whose radius is about 0.4 of its atom's shortest bond.", "The electrons with a U may settle in several states, and this is the lowest that a search found in this cell. The moment on Ce is the spin alone, without the orbital moment, which opposes the spin and is usually larger.", "In our tests on UO₂, CeO₂ and CeF₃, the gap in r²SCAN+U was about 1 to 3 eV too narrow (against the measured gaps in Chen and Kaltsoyannis, J. Phys. Chem. C 126, 11426, 2022; Lukens et al., Chemical Science, 2023; and Itoh et al., Journal of Luminescence, 2009)."], "caution": "Some of these results are doubtful; see the notes after them.", "structure": {"cell": {"a": 7.091, "c": 24.856}, "sites": [["Rb", "3a", 0, 0, 0], ["Li", "6c", 0, 0, 0.1707], ["Ce", "3b", 0, 0, 0.5], ["Br", "18f", 0.0003, 0.3472, 0.4369]], "relaxed_in": "r²SCAN+U (U = 1 eV on Ce)", "starting_structure": "a calculated one from the Alexandria database"}, "values": {"magnetic_order": "ferromagnetic", "kind_of_order_is_decided_in_this_method": false, "net_moment_μB_per_formula_unit": 1.0, "magnetisation_T": 0.032, "site_moments_μB": {"Ce": 1.01}}, "ground_state": {"method": "r²SCAN+U", "program": "dft", "energy_above_hull_meV_per_atom": 31}, "notes_on_the_results": {"notes": ["The magnetic order is undecided, since the lowest states are too close to rank with confidence. One of them has opposed spins and no net moment, and the values are for another. The spins lie 7.1 Å or more apart and hardly couple, so they would be paramagnetic at all but the lowest temperatures.", "This is the lowest state found from five collinear starts. With the full k-points, and relaxed only where that promised a gain, the best other state, in which the share of Ce–Ce pairs that are opposed is 2/3 at 7.09 Å and 2/3 at 9.24 Å, lies within 0.1 meV per Ce of it."]}}